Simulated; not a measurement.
{"formula": "Pr4CuO7", "space_group": "C2/m", "property": "relaxed structure and formation energy", "method": {"name": "r²SCAN", "program": "our DFT code", "known_error": "On compounds of trivalent lanthanides with 4f in the core in our tests, it missed measured volumes by 1.5% and five formation enthalpies by 0.1 eV per atom on average. Its competing phases and elements may have used any of our builds. Put on one zero, their energies agreed within 0.13 meV per atom in nine of ten, but about one magnetic run in fifty ended in another state."}, "notes": ["A learned potential took the relaxation's first steps, and DFT finished it. No distortion of lower symmetry was looked for, except any that an order of spins or orbitals brings, so the crystal may be unstable against one.", "The hull is built from a list of measured and predicted phases of these elements, in the same method. Most of those were relaxed by a learned potential and then loosely by DFT, which in a few left the potential's cell as it was.", "A label such as Pr1 counts that element's sites, in the structure's order.", "The formation energy is relative to double hcp Pr, fcc Cu and O₂ molecules.", "Our list of phases has no other structure of this formula, so none was compared.", "Pr is calculated as trivalent, with its 4f electrons held in the core, so their moment and levels are left out. Its PAW file is pslibrary's, regenerated with an added f projector that was set by agreement with VASP.", "Holding 4f in the core leaves false steps in formation energy from one lanthanide to the next. In our tests against measurement, and relative to La₂O₃, the sesquioxides in plain r²SCAN are bound too weakly by 0.4 eV for each Pr, 0.25 for Nd and 0.1 for Sm, and too strongly by up to 0.1 for Tb to Er and 0.2 for Tm. Gd's and Lu's, with 4f in the valence, are 0.15 and 0.2 too weak on that scale. The steps are smaller in alloys. The energy above the hull mostly cancels these steps. A frozen 4f shell overstates the lanthanides' contraction. In our r²SCAN tests against measured cells, insulators' volumes were typically 2% too large with Pr or Nd and 1 to 2% too small with Dy to Tm, against 0.5% too large with Y, La or Lu. Pr's filled 4f level can really lie above the anions' bands, and narrow the gap greatly. Pr₂O₃'s measured optical gap is 3.9 eV (quoted by Boust et al., arXiv:2110.00400), while in our test HSE06 gave 5.3 with Pr's 4f shell frozen.", "Its gap is called direct or indirect in the zone of the magnetic cell, which is twice as large as the crystal's primitive cell and folds its bands.", "r²SCAN can choose the wrong magnetic order, or give one to a crystal that really has none."], "caution": "Some of these results are doubtful; see the notes after them.", "structure": {"cell": {"a": 13.259, "b": 4.019, "c": 9.153, "beta": 133.2}, "sites": [["Pr", "4i", 0.2566, 0, 0.8492], ["Pr", "4i", 0.4167, 0, 0.6144], ["Cu", "2a", 0, 0, 0], ["O", "2b", 0, 0.5, 0], ["O", "4i", 0.0842, 0, 0.8944], ["O", "4i", 0.2045, 0, 0.5552], ["O", "4i", 0.3667, 0, 0.2989]], "relaxed_in": "r²SCAN", "before_relaxation": {"source": "a calculated one from the Alexandria database", "space_group": "C2/m", "cell": {"a": 13.233, "b": 4.045, "c": 9.222, "beta": 133.04}, "sites": [["Pr", "4i", 0.2556, 0, 0.8469], ["Pr", "4i", 0.4159, 0, 0.6119], ["Cu", "2a", 0, 0, 0], ["O", "2b", 0, 0.5, 0], ["O", "4i", 0.086, 0, 0.8954], ["O", "4i", 0.2035, 0, 0.554], ["O", "4i", 0.3668, 0, 0.3011]]}}, "values": {"formation_energy_eV_per_atom": -3.097, "energy_above_hull_meV_per_atom": 2, "band_gap_eV": 1.13, "gap_is_direct": false, "least_direct_gap_eV": 1.2, "density_g_per_cm3": 6.9, "volume_Å3_per_atom": 14.81, "magnetic_order_without_4f_moments": "antiferromagnetic", "kind_of_order_is_decided_in_this_method": true, "net_moment_without_4f_moments_μB_per_formula_unit": 0.0, "dimensions_of_bonding": 3, "is_polar": false, "nearest_neighbours_Å": {"Cu–O": 1.91, "Pr–O": 2.27}, "neighbours": {"Pr1": "7 O at 2.27 to 2.69 Å [1 more O at 3.29 Å]", "Pr2": "8 O (5 at 2.37 to 2.48 and 3 at 2.78 to 2.89 Å) [PrO₈ cube]", "Cu": "4 O (2 at 1.91 and 2 at 2.01 Å) [CuO₄ square]", "O1": "2 Cu at 2.01 Å (180° apart) and 4 Pr (2 at 2.49 and 2 at 2.89 Å)", "O2": "1 Cu at 1.91 Å and 5 Pr (1 at 2.59, 2 at 2.69 and 2 at 2.78 Å)", "O3 and O4": "4 Pr at 2.27 to 2.48 Å"}, "shortest_distances_of_other_pairs_Å": {"Pr–Cu": 3.2, "Pr–Pr": 3.51}, "lowest_mixture_of_other_formulas": [{"formula": "Pr2CuO4", "space_group": "I4/mmm", "share_of_atoms": 0.583, "formation_energy_eV_per_atom": -2.778, "structure_is_from": "the Materials Project"}, {"formula": "Pr2O3", "space_group": "Ia-3", "share_of_atoms": 0.417, "formation_energy_eV_per_atom": -3.548, "structure_is_from": "the Materials Project"}], "energy_above_that_mixture_meV_per_atom": 2}, "notes_on_the_results": {"notes": ["Through its 7 O, Pr1 shares a face with 1 Pr, edges with 9 Pr and 2 Cu, and corners with 3 Pr and 1 Cu. Through its 8 O, Pr2 shares a face with 1 Pr, edges with 10 Pr and 2 Cu, and corners with 3 Pr. Through its 4 O, Cu shares edges with 8 Pr, and corners with 2 Pr and 2 Cu (Cu–O–Cu 180°).", "The relaxed crystal is itself among the listed phases, one from Alexandria.", "Without a U, the gap in r²SCAN of a compound with moments on an open d shell can be several times too narrow."]}, "run_times": {"relaxation_and_ground_state": ["The learned potential PET-OMat, first guess at the structure, which DFT may not use (12 atoms): 9 s on 4 vCPUs (AMD EPYC).", "Our DFT code, r²SCAN single point, 5 runs (12 atoms): from 18 s (192 k-points, light settings) to 23 s (72 k-points, spin-polarised) on 4 vCPUs (Intel Xeon), summing to 1.7 min.", "Our DFT code, r²SCAN single point, 7 runs: from 7 s (12 atoms, 540 k-points) to 60 s (24 atoms, 112 k-points, spin-polarised) on 16 vCPUs, summing to 3.3 min.", "Our DFT code, r²SCAN relaxation, 6 runs (spin-polarised): from 11 s (24 atoms, 36 k-points, 5 steps) to 34 s (12 atoms, 225 k-points, 6 steps) on 16 vCPUs, summing to 2.7 min.", "Our DFT code, r²SCAN single point with band energies, 2 runs (24 atoms, 112 k-points, spin-polarised): 59 s (bands at 77 k-points) and 62 s (bands at 38 k-points) on 16 vCPUs (Intel Xeon).", "Together these used 2.3 vCPU-hours."]}}